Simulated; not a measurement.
{"material": "amorphous Hf₂Y₂O₇ on InGaAs₂", "family": "amorphous insulators on silicon, germanium and other cubic channels", "design": {"channel": "InGaAs2", "host": "Hf", "guest": "Y", "share": 0.5, "nitrogen": 0}, "what": "one periodic stack of amorphous Hf₂Y₂O₇ and InGaAs₂(001), with two interfaces", "formula": "Ga24Hf24In24Y24As40O96", "method": "A stack is periodic, with two abrupt interfaces on InGaAs₂(001), and has no native oxide, interlayer, hydrogen or fixed charge. Both of the channel's faces end in Ga and In. The insulator has just enough extra anions to take the electrons of the faces' cut bonds. The channel is an unstrained, ordered cell of eight atoms, and not a random alloy. The insulator was melted and quenched between the faces by the learned potential PET-MAD, with every mass set to 25 u, under restraints that keep the channel whole, its back bonds free of anions, the anions apart and the film unpolarised. Then r²SCAN relaxed it for up to about eight steps at one k-point, with the channel's inner planes held, and lined up the two sides by the potentials at their atoms. The insulator's edges are medians over 6 cells of the glass alone, which PET-MAD quenched and r²SCAN relaxed. They are from PBE0 with 1/ε∞ of exact exchange, in one snapshot of PET-MAD's zero-point and 300 K vibrations. The channel's edges are HSE06's at r²SCAN's lattice, with the valence edge raised as spin–orbit coupling raises r²SCAN's. The code is our DFT code, but for the channel's lattice and spin–orbit shift and the glass's ε∞, which are VASP's.", "check_against_measurements": {"summary": "This method failed its check, against internal photoemission from one group on 12 channels and photoemission from seven groups on silicon. Between channels, a change in the insulator's conduction edge over the channel's valence edge was 0.68 eV off (root mean square), where 0.5 was allowed and predicting no change gives 0.70. A change of insulator was 0.69 eV off for electrons, against 0.64, and 0.87 for holes, against 0.92. Without silica, both were about twice as far off as predicting no change. Against internal photoemission, the conduction edges of insulators other than silica lay 0.5 eV too low on silicon, on average, and 0.5 eV too high on germanium. Barriers for holes were 0.7 eV too high on average, and Al₂O₃'s and HfO₂'s on silicon 0.9 to 2.3 eV too high. Nine of the alloy channels weren't compared, SiGe among them. The channel's gap, which the barrier for electrons subtracts, is unchecked, as are the density, the permittivity and the bonds.", "properties": {}}, "caveats": ["The potential feels no long-range field, and it sets where the ions near the interface end up, and so the interface's dipole. Melting eight pairs again in r²SCAN moved their mean barriers by up to 0.7 eV, and the standard errors leave that out.", "A stack has a gap if r²SCAN gives it over 0.3 eV at its one k-point. The others are averaged in, and the mean is unsound if they are the majority.", "By our own rule, a cell is partly crystallised if its cations' strongest Bragg peak is over half a perfect crystal's. Glassy ones have 0.15 to 0.4 of it, and some lie between.", "The hybrid's gaps of these glasses can miss those of real films by about 2 eV either way. Silica's is 9.9 eV against a measured 8.9 (Afanas'ev and Stesmans, 2000)."], "against_photoemission": "This very pair wasn't compared. In the check's HfO₂ on InGaAs₂, the insulator's conduction edge over the channel's valence edge is within 0.1 eV of one group's measured value, and the barrier for holes is 0.55 eV above what follows from that group's gap of the insulator. This design may miss by another amount.", "this_stack": {"electron_barrier_ev": 2.846, "hole_barrier_ev": 2.817, "r2scan_gap_at_one_k_point_ev": 1.466}, "mean_of_all_stacks": {"electron_barrier_ev": 2.88, "hole_barrier_ev": 2.784, "percent_with_a_gap": 100.0}, "partly_crystallised": false, "strongest_bragg_peak_of_the_cations": 0.31, "mean_atom_of_the_channel_faces": {"bonds_to_insulator_anions": 2.188, "bonds_to_insulator_cations": 0.0, "bonds_along_the_face": 0.0, "share_with_under_four_bonds": 0.0}, "largest_force_left_ev_angstrom": 0.091, "quench_ps": 13.8, "structure_from_learned_potential": {"lattice_angstrom": [[11.782, 0.0, 0.0], [0.0, 11.782, 0.0], [0.0, 0.0, 31.162]], "sites_fractional": [["Ga", 0.0016, 0.9742, 0.4708], ["In", 0.2611, 0.2706, 0.4838], ["Ga", 0.0196, 0.5222, 0.471], ["In", 0.2447, 0.7289, 0.4696], ["Ga", 0.506, 0.0162, 0.4693], ["In", 0.732, 0.214, 0.4651], ["Ga", 0.4938, 0.4836, 0.4895], ["In", 0.7656, 0.8057, 0.4856], ["As", 0.1178, 0.3734, 0.4298], ["As", 0.3796, 0.1402, 0.4267], ["As", 0.1208, 0.865, 0.4232], ["As", 0.4042, 0.6206, 0.4294], ["As", 0.6134, 0.3769, 0.4291], ["As", 0.902, 0.1232, 0.4247], ["As", 0.6212, 0.8806, 0.426], ["As", 0.8807, 0.6439, 0.4318], ["Ga", 0.0034, 0.2551, 0.3778], ["In", 0.2555, 0.0067, 0.3788], ["Ga", 0.995, 0.746, 0.3773], ["In", 0.2565, 0.5021, 0.3811], ["Ga", 0.501, 0.2537, 0.3785], ["In", 0.7547, 0.0029, 0.378], ["Ga", 0.5052, 0.7527, 0.3794], ["In", 0.7521, 0.5045, 0.3818], ["As", 0.1151, 0.125, 0.3308], ["As", 0.385, 0.375, 0.3308], ["As", 0.1151, 0.625, 0.3308], ["As", 0.385, 0.875, 0.3308], ["As", 0.6151, 0.125, 0.3308], ["As", 0.885, 0.375, 0.3308], ["As", 0.6151, 0.625, 0.3308], ["As", 0.885, 0.875, 0.3308], ["Ga", 0.0, 0.0, 0.2835], ["In", 0.25, 0.25, 0.2835], ["Ga", 0.0, 0.5, 0.2835], ["In", 0.25, 0.75, 0.2835], ["Ga", 0.5, 0.0, 0.2835], ["In", 0.75, 0.25, 0.2835], ["Ga", 0.5, 0.5, 0.2835], ["In", 0.75, 0.75, 0.2835], ["As", 0.1151, 0.375, 0.2363], ["As", 0.385, 0.125, 0.2363], ["As", 0.1151, 0.875, 0.2363], ["As", 0.385, 0.625, 0.2363], ["As", 0.6151, 0.375, 0.2363], ["As", 0.885, 0.125, 0.2363], ["As", 0.6151, 0.875, 0.2363], ["As", 0.885, 0.625, 0.2363], ["Ga", 0.0, 0.25, 0.189], ["In", 0.25, 0.0, 0.189], ["Ga", 0.0, 0.75, 0.189], ["In", 0.25, 0.5, 0.189], ["Ga", 0.5, 0.25, 0.189], ["In", 0.75, 0.0, 0.189], ["Ga", 0.5, 0.75, 0.189], ["In", 0.75, 0.5, 0.189], ["As", 0.1151, 0.125, 0.1418], ["As", 0.385, 0.375, 0.1418], ["As", 0.1151, 0.625, 0.1418], ["As", 0.385, 0.875, 0.1418], ["As", 0.6151, 0.125, 0.1418], ["As", 0.885, 0.375, 0.1418], ["As", 0.6151, 0.625, 0.1418], ["As", 0.885, 0.875, 0.1418], ["Ga", 0.9999, 0.9965, 0.096], ["In", 0.255, 0.2474, 0.0934], ["Ga", 0.9957, 0.5058, 0.0981], ["In", 0.2525, 0.7488, 0.092], ["Ga", 0.4909, 0.004, 0.0929], ["In", 0.7485, 0.2506, 0.0962], ["Ga", 0.5031, 0.4981, 0.0922], ["In", 0.7492, 0.7467, 0.092], ["As", 0.11, 0.3817, 0.0549], ["As", 0.3741, 0.1221, 0.0403], ["As", 0.1151, 0.8832, 0.0471], ["As", 0.3783, 0.6135, 0.0421], ["As", 0.6315, 0.3758, 0.0442], ["As", 0.8775, 0.1152, 0.0501], ["As", 0.5934, 0.8646, 0.0468], ["As", 0.8924, 0.6191, 0.0436], ["Ga", 0.0146, 0.233, 0.0122], ["In", 0.2221, 0.0044, 0.9879], ["Ga", 0.009, 0.7571, 0.9991], ["In", 0.1917, 0.5329, 0.0014], ["Ga", 0.5082, 0.25, 0.0011], ["In", 0.7092, 0.0183, 0.009], ["Ga", 0.4605, 0.7614, 0.9944], ["In", 0.8281, 0.4332, 0.9998], ["O", 0.4205, 0.6388, 0.8218], ["O", 0.432, 0.8615, 0.7795], ["O", 0.7424, 0.4089, 0.6807], ["O", 0.6781, 0.1321, 0.6142], ["O", 0.9581, 0.674, 0.6221], ["O", 0.7839, 0.244, 0.5316], ["Hf", 0.1138, 0.6447, 0.6511], ["Hf", 0.3866, 0.4733, 0.679], ["Y", 0.1252, 0.3888, 0.712], ["O", 0.5509, 0.7142, 0.9483], ["O", 0.4177, 0.5229, 0.744], ["O", 0.4595, 0.9362, 0.674], ["O", 0.0082, 0.2862, 0.7542], ["Hf", 0.4557, 0.7888, 0.5473], ["O", 0.4738, 0.3388, 0.9529], ["O", 0.2069, 0.4112, 0.9522], ["O", 0.1922, 0.3539, 0.5543], ["Hf", 0.4836, 0.6665, 0.8873], ["O", 0.9783, 0.0865, 0.7013], ["Hf", 0.6651, 0.2858, 0.8072], ["O", 0.1697, 0.9289, 0.9295], ["O", 0.7876, 0.3449, 0.7649], ["Hf", 0.873, 0.9392, 0.9136], ["O", 0.895, 0.4175, 0.6054], ["O", 0.209, 0.1518, 0.8863], ["Y", 0.411, 0.4529, 0.8165], ["O", 0.7794, 0.814, 0.7901], ["O", 0.3334, 0.6123, 0.9228], ["Y", 0.7983, 0.0025, 0.6612], ["O", 0.9373, 0.9306, 0.8494], ["Y", 0.6438, 0.4869, 0.7296], ["O", 0.3874, 0.4419, 0.6094], ["O", 0.6591, 0.6006, 0.8838], ["O", 0.5754, 0.2411, 0.8644], ["O", 0.7786, 0.3643, 0.8528], ["O", 0.7279, 0.7106, 0.6612], ["Hf", 0.431, 0.2412, 0.7335], ["O", 0.9219, 0.0131, 0.6118], ["Hf", 0.5439, 0.5223, 0.5932], ["O", 0.5861, 0.1914, 0.7626], ["O", 0.1205, 0.5385, 0.5933], ["O", 0.625, 0.3619, 0.6069], ["Y", 0.2729, 0.5232, 0.5502], ["O", 0.2852, 0.77, 0.533], ["Hf", 0.7792, 0.9773, 0.8142], ["O", 0.5807, 0.7853, 0.8535], ["Y", 0.7873, 0.4304, 0.5501], ["O", 0.5295, 0.5619, 0.6615], ["O", 0.4131, 0.9059, 0.5929], ["Y", 0.131, 0.0002, 0.8633], ["Hf", 0.9681, 0.7571, 0.8406], ["O", 0.829, 0.6106, 0.7325], ["O", 0.1674, 0.9537, 0.7038], ["O", 0.0758, 0.0086, 0.5213], ["O", 0.8601, 0.9542, 0.497], ["O", 0.0812, 0.5012, 0.7715], ["Y", 0.9062, 0.086, 0.5494], ["O", 0.3075, 0.3268, 0.7018], ["O", 0.6651, 0.9002, 0.7069], ["Hf", 0.0014, 0.6288, 0.7448], ["Hf", 0.5302, 0.028, 0.6261], ["O", 0.7588, 0.0458, 0.8751], ["Hf", 0.3567, 0.4366, 0.9234], ["O", 0.3324, 0.8325, 0.9744], ["O", 0.9435, 0.4998, 0.5234], ["O", 0.2315, 0.533, 0.677], ["Hf", 0.4694, 0.9127, 0.8438], ["O", 0.5297, 0.3565, 0.6983], ["O", 0.4244, 0.9285, 0.5072], ["Y", 0.654, 0.4109, 0.9035], ["Y", 0.1082, 0.269, 0.9218], ["O", 0.608, 0.6804, 0.7481], ["Hf", 0.7686, 0.7743, 0.7236], ["Hf", 0.0186, 0.9337, 0.7359], ["Y", 0.0639, 0.1093, 0.6398], ["O", 0.3789, 0.7441, 0.7039], ["O", 0.1118, 0.7689, 0.8727], ["O", 0.591, 0.1304, 0.9767], ["Hf", 0.6284, 0.1095, 0.9135], ["O", 0.3833, 0.2804, 0.793], ["O", 0.6277, 0.7941, 0.5325], ["Y", 0.295, 0.2341, 0.5945], ["O", 0.7734, 0.1731, 0.6933], ["Hf", 0.6545, 0.269, 0.6615], ["Y", 0.2831, 0.8885, 0.6543], ["Y", 0.7377, 0.6912, 0.9375], ["Y", 0.5467, 0.0096, 0.7389], ["O", 0.3743, 0.0855, 0.7392], ["Hf", 0.4411, 0.6915, 0.7598], ["O", 0.2893, 0.1539, 0.5318], ["O", 0.0944, 0.728, 0.7069], ["O", 0.8674, 0.0156, 0.762], ["O", 0.7168, 0.5766, 0.5892], ["Y", 0.0056, 0.6621, 0.556], ["O", 0.7563, 0.5128, 0.949], ["O", 0.894, 0.8598, 0.6984], ["O", 0.1244, 0.1594, 0.9805], ["O", 0.6601, 0.9036, 0.6185], ["O", 0.2278, 0.0532, 0.6136], ["O", 0.485, 0.4887, 0.8827], ["Y", 0.5439, 0.7632, 0.6669], ["O", 0.3715, 0.8075, 0.883], ["O", 0.4521, 0.5975, 0.5399], ["Hf", 0.8576, 0.2089, 0.8766], ["O", 0.0068, 0.5222, 0.6881], ["O", 0.1942, 0.7641, 0.619], ["Y", 0.9383, 0.4086, 0.8083], ["O", 0.6105, 0.9869, 0.8074], ["O", 0.3177, 0.0069, 0.8314], ["O", 0.5949, 0.4284, 0.5321], ["O", 0.5393, 0.7079, 0.6], ["O", 0.9478, 0.3257, 0.971], ["O", 0.5955, 0.4418, 0.7983], ["O", 0.1259, 0.6793, 0.9691], ["O", 0.1051, 0.9877, 0.7893], ["O", 0.8113, 0.1675, 0.8125], ["Y", 0.3721, 0.1804, 0.8554], ["O", 0.3604, 0.4099, 0.5018], ["Y", 0.2569, 0.9793, 0.5451], ["Hf", 0.2355, 0.769, 0.9235], ["O", 0.8446, 0.7514, 0.546], ["O", 0.1239, 0.2966, 0.6453], ["Y", 0.5994, 0.2282, 0.5558], ["O", 0.7434, 0.2394, 0.9226], ["O", 0.3079, 0.3599, 0.8714], ["O", 0.9633, 0.0897, 0.908], ["O", 0.1359, 0.6062, 0.501], ["O", 0.725, 0.9705, 0.9449], ["O", 0.9015, 0.6025, 0.8212], ["Hf", 0.8756, 0.1872, 0.7448], ["Hf", 0.0542, 0.3695, 0.5936], ["O", 0.9952, 0.3045, 0.8649], ["O", 0.4888, 0.0399, 0.8877], ["O", 0.4592, 0.1539, 0.5919], ["O", 0.8254, 0.7739, 0.8821], ["Hf", 0.7146, 0.7532, 0.5882], ["O", 0.0163, 0.2077, 0.5795], ["O", 0.0061, 0.7816, 0.7785], ["Y", 0.7112, 0.6661, 0.8237], ["Y", 0.8403, 0.5485, 0.6533], ["Y", 0.2726, 0.9584, 0.7648], ["O", 0.9064, 0.8216, 0.9608], ["O", 0.6029, 0.1181, 0.497], ["O", 0.536, 0.1405, 0.6796]]}, "structure_after_r2scan": {"lattice_angstrom": [[11.782, 0.0, 0.0], [0.0, 11.782, 0.0], [0.0, 0.0, 31.162]], "sites_fractional": [["Ga", 0.9998, 0.9754, 0.47], ["In", 0.2555, 0.273, 0.4848], ["Ga", 0.0187, 0.521, 0.4714], ["In", 0.2441, 0.7315, 0.4697], ["Ga", 0.5043, 0.0156, 0.4684], ["In", 0.732, 0.2096, 0.465], ["Ga", 0.4992, 0.465, 0.481], ["In", 0.7629, 0.8056, 0.4862], ["As", 0.1155, 0.3729, 0.4294], ["As", 0.3769, 0.1413, 0.4269], ["As", 0.1186, 0.8639, 0.4227], ["As", 0.405, 0.6211, 0.4299], ["As", 0.6167, 0.3677, 0.4251], ["As", 0.9018, 0.1241, 0.4239], ["As", 0.6199, 0.8785, 0.4258], ["As", 0.8803, 0.644, 0.432], ["Ga", 0.0035, 0.2555, 0.3774], ["In", 0.2546, 0.0059, 0.3793], ["Ga", 0.9944, 0.7451, 0.3773], ["In", 0.2562, 0.502, 0.3818], ["Ga", 0.4969, 0.2483, 0.3772], ["In", 0.7539, 0.0015, 0.3783], ["Ga", 0.5044, 0.7523, 0.3792], ["In", 0.7546, 0.5064, 0.3815], ["As", 0.1151, 0.125, 0.3308], ["As", 0.385, 0.375, 0.3308], ["As", 0.1151, 0.625, 0.3308], ["As", 0.385, 0.875, 0.3308], ["As", 0.6151, 0.125, 0.3308], ["As", 0.885, 0.375, 0.3308], ["As", 0.6151, 0.625, 0.3308], ["As", 0.885, 0.875, 0.3308], ["Ga", 0.0, 0.0, 0.2835], ["In", 0.25, 0.25, 0.2835], ["Ga", 0.0, 0.5, 0.2835], ["In", 0.25, 0.75, 0.2835], ["Ga", 0.5, 0.0, 0.2835], ["In", 0.75, 0.25, 0.2835], ["Ga", 0.5, 0.5, 0.2835], ["In", 0.75, 0.75, 0.2835], ["As", 0.1151, 0.375, 0.2363], ["As", 0.385, 0.125, 0.2363], ["As", 0.1151, 0.875, 0.2363], ["As", 0.385, 0.625, 0.2363], ["As", 0.6151, 0.375, 0.2363], ["As", 0.885, 0.125, 0.2363], ["As", 0.6151, 0.875, 0.2363], ["As", 0.885, 0.625, 0.2363], ["Ga", 0.0, 0.25, 0.189], ["In", 0.25, 0.0, 0.189], ["Ga", 0.0, 0.75, 0.189], ["In", 0.25, 0.5, 0.189], ["Ga", 0.5, 0.25, 0.189], ["In", 0.75, 0.0, 0.189], ["Ga", 0.5, 0.75, 0.189], ["In", 0.75, 0.5, 0.189], ["As", 0.1151, 0.125, 0.1418], ["As", 0.385, 0.375, 0.1418], ["As", 0.1151, 0.625, 0.1418], ["As", 0.385, 0.875, 0.1418], ["As", 0.6151, 0.125, 0.1418], ["As", 0.885, 0.375, 0.1418], ["As", 0.6151, 0.625, 0.1418], ["As", 0.885, 0.875, 0.1418], ["Ga", 1.0, 0.9966, 0.0954], ["In", 0.2558, 0.2469, 0.0931], ["Ga", 0.9973, 0.5044, 0.0974], ["In", 0.253, 0.7485, 0.0916], ["Ga", 0.4918, 0.0037, 0.0924], ["In", 0.7484, 0.2508, 0.0955], ["Ga", 0.5031, 0.4986, 0.0918], ["In", 0.7499, 0.7462, 0.0915], ["As", 0.113, 0.3824, 0.0535], ["As", 0.3761, 0.1223, 0.0395], ["As", 0.1164, 0.8838, 0.0462], ["As", 0.3792, 0.6141, 0.0409], ["As", 0.633, 0.3793, 0.0432], ["As", 0.879, 0.1161, 0.0489], ["As", 0.5944, 0.8639, 0.046], ["As", 0.8942, 0.6197, 0.043], ["Ga", 0.0162, 0.2347, 0.0109], ["In", 0.2234, 0.006, 0.9869], ["Ga", 0.0104, 0.7581, 0.9977], ["In", 0.1934, 0.5346, 0.9995], ["Ga", 0.511, 0.2516, 0.0003], ["In", 0.71, 0.0188, 0.0082], ["Ga", 0.4629, 0.7628, 0.9925], ["In", 0.8298, 0.4337, 0.9988], ["O", 0.4125, 0.6386, 0.8206], ["O", 0.4332, 0.8638, 0.7782], ["O", 0.7362, 0.4132, 0.6797], ["O", 0.6769, 0.1358, 0.6118], ["O", 0.9577, 0.6728, 0.6212], ["O", 0.7796, 0.2469, 0.5301], ["Hf", 0.1129, 0.6442, 0.6509], ["Hf", 0.3837, 0.4692, 0.6765], ["Y", 0.124, 0.3887, 0.7102], ["O", 0.554, 0.7171, 0.9462], ["O", 0.4224, 0.5225, 0.7421], ["O", 0.4586, 0.9362, 0.6731], ["O", 0.0109, 0.2847, 0.7531], ["Hf", 0.4527, 0.7897, 0.5478], ["O", 0.4755, 0.3397, 0.9518], ["O", 0.2081, 0.4146, 0.95], ["O", 0.1896, 0.3532, 0.5503], ["Hf", 0.4856, 0.6689, 0.8854], ["O", 0.9772, 0.0882, 0.6993], ["Hf", 0.6681, 0.2895, 0.8056], ["O", 0.1716, 0.9306, 0.9285], ["O", 0.7927, 0.3439, 0.7637], ["Hf", 0.8738, 0.9401, 0.9122], ["O", 0.8922, 0.418, 0.6052], ["O", 0.2119, 0.1529, 0.8853], ["Y", 0.4142, 0.4537, 0.8158], ["O", 0.7788, 0.8148, 0.7887], ["O", 0.3357, 0.6148, 0.9218], ["Y", 0.798, 0.0072, 0.6608], ["O", 0.9374, 0.9324, 0.8475], ["Y", 0.6329, 0.4933, 0.7266], ["O", 0.3858, 0.4354, 0.6087], ["O", 0.6622, 0.603, 0.8821], ["O", 0.5778, 0.2456, 0.8623], ["O", 0.7827, 0.3661, 0.8513], ["O", 0.7274, 0.7125, 0.6601], ["Hf", 0.4304, 0.2411, 0.7325], ["O", 0.9201, 0.0154, 0.6104], ["Hf", 0.5396, 0.5276, 0.5923], ["O", 0.5865, 0.1949, 0.7615], ["O", 0.1212, 0.5381, 0.5924], ["O", 0.6261, 0.3646, 0.6038], ["Y", 0.2715, 0.5232, 0.5479], ["O", 0.2785, 0.7792, 0.5322], ["Hf", 0.7803, 0.9783, 0.8127], ["O", 0.5799, 0.7828, 0.8491], ["Y", 0.7829, 0.4328, 0.5503], ["O", 0.5247, 0.5628, 0.6601], ["O", 0.4104, 0.9104, 0.5919], ["Y", 0.1333, 0.0018, 0.8619], ["Hf", 0.9712, 0.7601, 0.8389], ["O", 0.8253, 0.6133, 0.7319], ["O", 0.1661, 0.9547, 0.7024], ["O", 0.0747, 0.0111, 0.5199], ["O", 0.8584, 0.9541, 0.4959], ["O", 0.0831, 0.5013, 0.7697], ["Y", 0.9018, 0.0875, 0.5483], ["O", 0.3052, 0.324, 0.7001], ["O", 0.6667, 0.9042, 0.7054], ["Hf", 0.999, 0.6284, 0.7446], ["Hf", 0.5304, 0.0292, 0.6256], ["O", 0.7591, 0.0458, 0.8741], ["Hf", 0.3598, 0.4388, 0.9222], ["O", 0.3351, 0.8347, 0.9729], ["O", 0.9469, 0.4949, 0.5244], ["O", 0.2302, 0.5321, 0.6763], ["Hf", 0.4708, 0.9145, 0.842], ["O", 0.5264, 0.355, 0.6954], ["O", 0.4226, 0.9266, 0.5053], ["Y", 0.6568, 0.4126, 0.9019], ["Y", 0.1105, 0.2702, 0.9206], ["O", 0.6011, 0.6867, 0.7435], ["Hf", 0.7691, 0.7777, 0.7222], ["Hf", 0.0181, 0.9372, 0.7343], ["Y", 0.0614, 0.1132, 0.6375], ["O", 0.3725, 0.7472, 0.7039], ["O", 0.1156, 0.7747, 0.8705], ["O", 0.5929, 0.1315, 0.9758], ["Hf", 0.6305, 0.1108, 0.9125], ["O", 0.383, 0.2823, 0.7914], ["O", 0.6247, 0.7938, 0.5324], ["Y", 0.2931, 0.2376, 0.5942], ["O", 0.776, 0.1799, 0.6908], ["Hf", 0.6538, 0.2721, 0.6594], ["Y", 0.2817, 0.8912, 0.6527], ["Y", 0.7411, 0.6916, 0.9362], ["Y", 0.547, 0.0102, 0.7381], ["O", 0.374, 0.0858, 0.7372], ["Hf", 0.4358, 0.6926, 0.7588], ["O", 0.2945, 0.1558, 0.5312], ["O", 0.0928, 0.7259, 0.7066], ["O", 0.8635, 0.0178, 0.7595], ["O", 0.7127, 0.5781, 0.5888], ["Y", 0.0066, 0.6652, 0.5558], ["O", 0.759, 0.5133, 0.9476], ["O", 0.8943, 0.8618, 0.6966], ["O", 0.1265, 0.1609, 0.9794], ["O", 0.6614, 0.9083, 0.6175], ["O", 0.2248, 0.0558, 0.6123], ["O", 0.488, 0.4914, 0.8818], ["Y", 0.5425, 0.7646, 0.6682], ["O", 0.3742, 0.8101, 0.8818], ["O", 0.4387, 0.6073, 0.5459], ["Hf", 0.8594, 0.2099, 0.8753], ["O", 0.0037, 0.5224, 0.6879], ["O", 0.1922, 0.764, 0.6188], ["Y", 0.9426, 0.407, 0.8069], ["O", 0.6118, 0.9891, 0.8062], ["O", 0.3191, 0.0087, 0.8295], ["O", 0.5909, 0.4371, 0.5292], ["O", 0.5408, 0.7143, 0.6012], ["O", 0.9495, 0.3269, 0.9694], ["O", 0.6004, 0.4474, 0.7969], ["O", 0.1268, 0.6808, 0.9673], ["O", 0.105, 0.9909, 0.7876], ["O", 0.8133, 0.1678, 0.8118], ["Y", 0.374, 0.1819, 0.8539], ["O", 0.363, 0.4099, 0.4995], ["Y", 0.2566, 0.9813, 0.5439], ["Hf", 0.2383, 0.7709, 0.9223], ["O", 0.8428, 0.7486, 0.5453], ["O", 0.1226, 0.3001, 0.6416], ["Y", 0.5943, 0.2297, 0.5549], ["O", 0.7443, 0.2412, 0.9209], ["O", 0.3122, 0.3614, 0.8704], ["O", 0.9644, 0.0899, 0.9065], ["O", 0.1359, 0.6063, 0.4998], ["O", 0.7266, 0.9722, 0.944], ["O", 0.9069, 0.6046, 0.8184], ["Hf", 0.8757, 0.1899, 0.7433], ["Hf", 0.05, 0.3719, 0.5899], ["O", 0.9981, 0.3033, 0.8636], ["O", 0.492, 0.0428, 0.8856], ["O", 0.4572, 0.157, 0.5928], ["O", 0.8284, 0.7749, 0.8805], ["Hf", 0.7128, 0.7552, 0.5888], ["O", 0.012, 0.2098, 0.5767], ["O", 0.0059, 0.785, 0.7769], ["Y", 0.7153, 0.6631, 0.8214], ["Y", 0.8389, 0.5491, 0.6529], ["Y", 0.2725, 0.9584, 0.763], ["O", 0.9065, 0.8219, 0.9596], ["O", 0.6013, 0.1172, 0.4962], ["O", 0.5411, 0.1385, 0.6789]]}, "definitions": "The barrier for holes is the channel's valence edge less the insulator's, and that for electrons is the insulator's conduction edge less the channel's. By our own rule, the glass's valence edge passes over one filled level for every 20 anions, which in oxides usually puts it 0.2 to 0.7 eV under the highest, and with nitrogen can put it further. Its conduction edge passes over up to as many empty levels that are spread over fewer than ten atoms.", "run_times": ["r²SCAN and HSE06 on the channel's crystal in our DFT code (8 atoms): 279 s on 16 vCPUs (AMD EPYC).", "melt, quench and vibrations of the glass with PET-MAD, 6 runs (99 atoms): 831 to 927 s each on 4 vCPUs (Intel Xeon).", "r²SCAN relaxation of the glass in our DFT code, 6 runs (99 atoms): 112 to 301 s each on 16 vCPUs (AMD EPYC, Intel Xeon).", "levels of the glass in our DFT code, once with HSE06 and twice with dielectric-dependent PBE0, 6 runs (99 atoms): 342 to 863 s each on 16 vCPUs (AMD EPYC, Intel Xeon).", "melt and quench of the insulator on the channel with PET-MAD, 10 runs (232 atoms): 540 to 1,072 s each on 16 vCPUs (AMD EPYC, Intel Xeon).", "r²SCAN relaxation of the stack in our DFT code, 10 runs (232 atoms): 358 to 1,232 s each on 16 vCPUs (AMD EPYC, Intel Xeon)."]}